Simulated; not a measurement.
{"formula": "ZnBeS2", "space_group": "Pna2_1", "property": "Seebeck coefficient against doping and temperature", "of": {"carriers": "electrons"}, "method": {"name": "Boltzmann equation at a constant relaxation time, on r²SCAN's bands with spin–orbit coupling", "program": "The DFT code and BoltzTraP2 26.3.1", "known_error": "In our only tests with gaps over 1 eV in r²SCAN, on three oxides and TiCoSb, whose gaps reach 2.2 eV, it fell short of all 14 measured coefficients, typically by a third."}, "notes": ["BoltzTraP2 interpolated the bands from 427 k-points that symmetry leaves distinct, and misses further points near the edges by about 2 meV.", "Each mass is that of one parabolic band with as many electrons and the same conductivity or Seebeck coefficient.", "The values without an axis are for grains of all orientations side by side.", "While one sign of carrier conducts, the coefficient depends on how the relaxation time changes with energy, and not on its length. The second set of values has scattering in proportion to the density of states, which in doped crystals missed measurements by more, nearly always falling short, and sometimes had the wrong sign.", "The highest power factor is sought among the dopings of 10¹⁷ to 10²¹ per cm³ that give the coefficient the carriers' own sign, and leave the Fermi level within 0.5 eV of the gap.", "Doping only moves the Fermi level in the static crystal's bands, which is crude at 10²¹ per cm³. Phonon drag and polarons are left out, and whether the crystal can be so doped or so heated isn't calculated.", "The remaining notes are on the crystal's structure and ground state.", "The gap in r²SCAN is typically 20 to 30% too narrow, by our tests."], "values": {"net_doping_per_cm3": [1e+18, 1e+19, 1e+20, 1e+21], "seebeck_coefficient_microvolt_per_K": {"300 K": [-588, -392, -209, -71], "600 K": [-691, -493, -298, -124], "900 K": [-744, -546, -349, -163]}, "seebeck_coefficient_with_scattering_by_density_of_states_microvolt_per_K": {"300 K": [-488, -295, -132, -37], "600 K": [-613, -416, -227, -79], "900 K": [-678, -480, -285, -114]}, "seebeck_coefficient_by_axis_microvolt_per_K": {"a": {"300 K": [-612, -415, -222, -89], "600 K": [-717, -519, -324, -156], "900 K": [-778, -580, -384, -198]}, "b": {"300 K": [-590, -394, -212, -75], "600 K": [-696, -499, -304, -129], "900 K": [-749, -551, -354, -168]}, "c": {"300 K": [-581, -385, -203, -60], "600 K": [-676, -478, -283, -105], "900 K": [-724, -525, -328, -141]}}, "conductivity_over_relaxation_time_1e18_per_ohm_m_s": {"300 K": [0.056, 0.55, 5.4, 45], "600 K": [0.048, 0.48, 4.7, 41], "900 K": [0.042, 0.42, 4.1, 37]}, "conductivity_over_relaxation_time_by_axis_1e18_per_ohm_m_s": {"a": {"300 K": [0.016, 0.16, 1.7, 15], "600 K": [0.016, 0.16, 1.6, 16], "900 K": [0.016, 0.16, 1.6, 16]}, "b": {"300 K": [0.08, 0.8, 7.8, 69], "600 K": [0.071, 0.71, 7.0, 64], "900 K": [0.064, 0.64, 6.3, 58]}, "c": {"300 K": [0.071, 0.71, 6.7, 51], "600 K": [0.056, 0.56, 5.5, 43], "900 K": [0.045, 0.45, 4.4, 37]}}, "fermi_level_above_the_conduction_band_bottom_eV": {"300 K": [-0.1, -0.04, 0.03, 0.15], "600 K": [-0.28, -0.16, -0.03, 0.13], "900 K": [-0.48, -0.3, -0.11, 0.1]}, "conductivity_mass_in_electron_masses": {"300 K": [0.51, 0.51, 0.52, 0.63], "600 K": [0.59, 0.59, 0.6, 0.69], "900 K": [0.67, 0.68, 0.68, 0.76]}, "seebeck_mass_in_electron_masses": {"300 K": [2.1, 2.1, 2.2, 2.4], "600 K": [2.3, 2.3, 2.3, 2.3], "900 K": [2.3, 2.3, 2.3, 2.3]}, "highest_power_factor_over_relaxation_time_1e10_W_per_m_K2_s": {"300 K": 28, "600 K": 66, "900 K": 99}, "doping_at_that_power_factor_per_cm3": {"300 K": 3e+20, "600 K": 6e+20, "900 K": 1e+21}, "seebeck_coefficient_at_that_power_factor_microvolt_per_K": {"300 K": -132, "600 K": -155, "900 K": -166}, "gap_of_these_bands_eV": 4.01}, "structure": {"cell": {"a": 6.238, "b": 7.251, "c": 5.95}, "sites": [["Zn", "4a", 0.0877, 0.1239, 0], ["Be", "4a", 0.077, 0.6255, 0.0015], ["S", "4a", 0.0669, 0.6096, 0.6447], ["S", "4a", 0.0988, 0.1404, 0.6093]], "relaxed_in": "r²SCAN", "starting_structure": "a calculated one from the Alexandria database"}, "ground_state": {"method": "r²SCAN", "program": "dft", "energy_above_hull_meV_per_atom": 14, "magnetic_order": "none"}, "notes_on_the_results": {"notes": ["The bands have a gap of 4.01 eV, against a gap of 4.03 eV without spin–orbit coupling.", "Within 0.3 eV of their bottom, the conduction bands have minima at a point near k = (0, 0, 0.37) (2 valleys), at a point near k = (0.5, 0.07, 0.35) (4 valleys, 0.03 eV higher), at Γ (one valley, 0.03 eV higher), at a point near k = (0.5, 0, 0.35) (2 valleys, in one spin–orbit branch, 0.05 eV higher) and further off at other points. Here k is in the reciprocal axes of the conventional cell. Valleys with a barrier of under 15 meV between them count as one. Where the coupling parts the spins, a valley that is named for a point may lie beside it."]}, "run_times": {"this_property": ["r²SCAN+SOC single point with band energies, 3 runs (16 atoms, 36 k-points): from 21 s (bands at 36 k-points) to 84 s (bands at 249 k-points) on 16 vCPUs (AMD EPYC), summing to 2.9 min.", "BoltzTraP2, band interpolation and Boltzmann transport (16 atoms, 28 bands, 427 irreducible k-points): 12 s on 4 vCPUs (AMD EPYC).", "BoltzTraP2, band interpolation and search for valleys (16 atoms, 28 bands, 427 irreducible k-points): 3 s on 4 vCPUs (AMD EPYC).", "Together these used 47 vCPU-minutes."]}}